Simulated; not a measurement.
{"reaction": "Co(iPr-amd)2 + H2 → CoH(iPr-amd) + HiPr-amd", "what": "Exchange of iPr-amd in bis(N,N'-diisopropylacetamidinato)cobalt with H2, in the gas", "ligands": {"iPr-amd": "N,N'-diisopropylacetamidinato"}, "about": "Each species is calculated as one uncharged molecule in vacuum, in its lowest form found, whatever its form in a real solid, liquid or vapour. Molecules are chosen to fill series, and some have never been made.", "series": ["Exchange of X in CoX2 with H2, in the gas", "Exchange of iPr-amd in Co(iPr-amd)2 with a co-reactant, in the gas"], "method": {"program": "The DFT code, in Gaussian basis sets, with all electrons and scalar relativity (X2C).", "structures": "Shapes, conformers and spins were searched with the learned potential OrbMol-v2. The lowest few of each spin were then relaxed in PBE0-D3(BJ), which also gave the harmonic vibrations. That used x2c-TZVPPall on C and H, and the energies' basis on other atoms.", "energies": "Single points on those structures, each with a search for lower electronic states, in x2c-TZVPPall (quadruple zeta from K on) with added diffuse functions, and with no counterpoise correction. Open shells are unrestricted, and so is a singlet where that lowers it. Each species has the spin that is lowest in ωB97M-V, which is the main method. ωB97M(2) is a double hybrid. Its second-order term can fail badly for a partly filled d shell, above all in the first row.", "thermal_terms": "An ideal gas at 1 bar, of rigid rotors with PBE0-D3(BJ)'s unscaled harmonic vibrations. The entropy of modes under about 100 cm⁻¹ is damped by Grimme's formula. Only one conformer counts, so entropies and free energies of floppy molecules are rough. All the methods share these terms, and the spin–orbit shift.", "charges_and_bond_orders": "Intrinsic charges and spin populations come from the DFT code's own form of intrinsic atomic orbitals, and bond orders are Wiberg–Mayer indices in similar orbitals.", "spin_orbit_coupling": "Only degenerate radicals' first-order lowering is counted, from their PBE0 orbitals, or for a free atom from the DFT code's built-in PBE atom."}, "check_against_measurements": "This reaction counts as unchecked, as the check had too few cases like it. On 30 measured exchange enthalpies (nearly all the mean, per ligand, of replacing all of a centre's halides, methyls or hydrides with HF or water), ωB97M-V is off by a mean of 5 kJ/mol (11%), and passes the marks that were set beforehand.", "check_of_the_search": "Of 139 random reactions that were searched again, with 2.5 times the effort and other random starts, 0 of 263 species and 2 of 32 saddles came out over 4 kJ/mol lower. The largest fall in a barrier was 41 kJ/mol (13%). The reaction enthalpies moved by a mean of 0.1 kJ/mol (0.04%). That leaves out 1 whose repeat hadn't ended.", "products_less_reactants": {"enthalpy_at_298_K_kJ_per_mol": {"ωB97M-V": 136.4, "PBE0-D3(BJ)": 133.0, "r²SCAN-D4": 144.0, "ωB97M(2)": 146.8}, "agreement": "The 4 values agree on its sign. They span 14 kJ/mol, or 10% of ωB97M-V's.", "its_parts_kJ_per_mol": {"ωB97M-V electronic energy": 125.8, "spin–orbit shift": 0.0, "PBE0-D3(BJ) zero-point energy": 17.9, "heating to 298 K": -7.3}, "PBE0-D3(BJ)_entropy_at_298_K_J_per_mol_K": 88, "ωB97M-V_Gibbs_energy_at_1_bar_kJ_per_mol": {"298 K": 110, "500 K": 89, "700 K": 68}, "D3(BJ)_dispersion's_part_of_PBE0's_value_kJ_per_mol": 22.4}, "barrier": {"path": "One step, in the reactant's spin, in which one molecule of the co-reactant binds to the centre, and passes a hydrogen to the leaving ligand's donor atom. No other mechanism was searched, and one may be faster. Oxidative addition followed by reductive elimination, a common path on a centre with d electrons to spare, wasn't searched.", "search": "It's the lowest found in 48 tries with the learned potential OrbMol-v2, refined in PBE0-D3(BJ). Only the potential's own saddle, which lies close by, was followed downhill to both sides.", "check_against_measurements": "This kind of step is unchecked, as the check had no such case. A check on 9 measured activation energies (of β-hydride elimination from alkyls of B, Al and Ga, and of the decay of SiH4, Si2H6 and GeH4) missed its marks, as only 5 gave a saddle in PBE0. With ωB97M-V added for such saddles, 9 of the same cases give one, and ωB97M-V is off by a mean of 10 kJ/mol (6.3%), and most on Si2H6, whose saddle lies under its products. Its changes between like molecules are 83% off, and too few are clear for a verdict.", "notes": ["In enthalpy the saddle lies below the separate products, so parting those takes more than this barrier."], "from_the_separate_reactants_to_the_saddle_without_tunnelling": {"enthalpy_at_298_K_kJ_per_mol": {"ωB97M-V": 72.9, "PBE0-D3(BJ)": 54.8, "r²SCAN-D4": 54.4, "ωB97M(2)": 73.6}, "agreement": "The 4 values agree on its sign. They span 19 kJ/mol, or 26% of ωB97M-V's.", "its_parts_kJ_per_mol": {"ωB97M-V electronic energy": 69.7, "spin–orbit shift": 0.0, "PBE0-D3(BJ) zero-point energy": 12.2, "heating to 298 K": -8.9}, "PBE0-D3(BJ)_entropy_at_298_K_J_per_mol_K": -135, "ωB97M-V_Gibbs_energy_at_1_bar_kJ_per_mol": {"298 K": 113, "500 K": 141, "700 K": 168}, "D3(BJ)_dispersion's_part_of_PBE0's_value_kJ_per_mol": -12.2}, "saddle_in_PBE0-D3(BJ)": {"imaginary_wavenumber_cm⁻¹": 659, "breaking": [{"bond": "H–H", "length_Å": 0.937, "order": 0.58}, {"bond": "Co–N", "length_Å": 2.691, "order": 0.07}], "forming": [{"bond": "N–H", "length_Å": 1.471, "order": 0.29}, {"bond": "Co–H", "length_Å": 1.766, "order": 0.18}], "moving_hydrogen's_intrinsic_charge_e": 0.12, "centre's_intrinsic_charge_e": 1.21, "atoms_Å": "Co 0.000 0.000 0.000; C 1.640 2.238 -3.983; C 1.933 2.537 -2.517; C 3.327 2.057 -2.146; N 0.981 1.888 -1.648; C -0.239 2.329 -1.418; C -0.772 3.607 -2.005; N -0.990 1.574 -0.625; C -2.336 1.949 -0.245; C -2.346 2.671 1.098; C -3.210 0.705 -0.199; H 1.685 1.161 -4.157; H 2.368 2.725 -4.636; H 0.644 2.581 -4.268; H 1.915 3.629 -2.378; H 4.080 2.518 -2.788; H 3.563 2.301 -1.109; H 3.393 0.973 -2.262; H -1.199 4.242 -1.229; H 0.006 4.167 -2.518; H -1.564 3.393 -2.725; H -2.762 2.622 -0.997; H -3.359 2.963 1.384; H -1.946 2.016 1.875; H -1.725 3.568 1.067; H -2.813 -0.012 0.525; H -4.231 0.957 0.095; H -3.239 0.217 -1.174; C -1.380 -0.608 3.444; C -0.648 -1.738 2.741; C 0.725 -1.958 3.368; N -0.535 -1.431 1.338; C -0.478 -2.352 0.386; C -0.773 -3.800 0.633; N -0.137 -1.843 -0.786; C -0.166 -2.534 -2.048; C -1.566 -2.521 -2.651; C 0.832 -1.870 -2.983; H -1.483 -0.809 4.512; H -0.825 0.326 3.325; H -2.376 -0.466 3.020; H -1.237 -2.655 2.877; H 1.254 -2.779 2.879; H 1.332 -1.057 3.253; H 0.645 -2.189 4.433; H -1.788 -3.913 1.018; H -0.679 -4.394 -0.273; H -0.094 -4.204 1.386; H 0.144 -3.580 -1.919; H -1.589 -3.034 -3.616; H -1.893 -1.489 -2.801; H -2.283 -3.007 -1.987; H 0.573 -0.816 -3.113; H 1.839 -1.916 -2.566; H 0.836 -2.352 -3.962; H 1.540 0.765 0.399; H 1.411 1.189 -0.427"}}, "rates": {"method": "Transition-state theory for this one path, with no tunnelling or recrossing, for a free precursor molecule in 100 Pa of the co-reactant. It's capped where the step or its reverse would outrun the collisions of hard spheres 5 Å across. Oxidative addition followed by reductive elimination, a common path on a centre with d electrons to spare, wasn't searched. It's the forward rate alone, in the high-pressure limit, so a small molecule at a reactor's pressure can be far slower, and a surface far faster. The rates aren't checked against measurements, and an error of 10 kJ/mol changes one 8-fold at 300 °C. The methods share their entropies, whose error can be tenfold too, and isn't in the spread.", "200 °C": {"log10_of_the_rate_per_s": {"ωB97M-V": -5.1, "PBE0-D3(BJ)": -3.1, "r²SCAN-D4": -4.4, "ωB97M(2)": -5.2}, "spread_across_methods_in_powers_of_ten": 2.0, "in_ωB97M-V": {"set_by": "the saddle", "ΔH_kJ_per_mol": 70, "log10_of_the_prefactor_of_exp(−ΔH/RT)_per_s": 2.6}}, "300 °C": {"log10_of_the_rate_per_s": {"ωB97M-V": -3.6, "PBE0-D3(BJ)": -2.0, "r²SCAN-D4": -2.0, "ωB97M(2)": -3.7}, "spread_across_methods_in_powers_of_ten": 1.8, "in_ωB97M-V": {"set_by": "the saddle", "ΔH_kJ_per_mol": 69, "log10_of_the_prefactor_of_exp(−ΔH/RT)_per_s": 2.6}}, "400 °C": {"log10_of_the_rate_per_s": {"ωB97M-V": -2.6, "PBE0-D3(BJ)": -1.2, "r²SCAN-D4": -1.2, "ωB97M(2)": -2.7}, "spread_across_methods_in_powers_of_ten": 1.5, "in_ωB97M-V": {"set_by": "the saddle", "ΔH_kJ_per_mol": 68, "log10_of_the_prefactor_of_exp(−ΔH/RT)_per_s": 2.7}}}, "species": [{"species": "Co(iPr-amd)2", "name": "bis(N,N'-diisopropylacetamidinato)cobalt", "formula": "C16H34CoN4", "spin": "quartet", "⟨S²⟩_in_ωB97M-V": 3.759, "spins_tried": ["doublet", "quartet"], "electronic_energies_of_other_low_spins_over_this_one_kJ_per_mol": {"doublet": {"ωB97M-V": 59.5, "PBE0-D3(BJ)": 60.4, "r²SCAN-D4": 37.2, "ωB97M(2)": 22.6}}, "starts_relaxed": {"by the learned potential": 98, "by DFT, until clearly higher": 4}, "in_PBE0-D3(BJ)": {"bonds_to_the_centre": [{"ligand": "iPr-amd", "count": 2, "binds": "by 2 of its 2 possible donor atoms", "distances_Å": {"Co–N": [2.012, 2.016]}, "sum_of_those_bonds'_orders": 0.69, "ligand's_intrinsic_charge_e": -0.59}], "angles_degrees": {"N–Co–N": [66, 134, 135, 136]}, "centre's_charge_e": {"intrinsic": 1.19, "Bader": 1.22}, "centre's_intrinsic_spin_population": 2.67, "dipole_moment_D": 0.09, "highest_filled_level_eV": -5.37, "orbital_gap_eV": 5.04, "zero_point_energy_kJ_per_mol": 1279.2, "entropy_at_298_K_J_per_mol_K": 772, "strongest_harmonic_infrared_bands_[cm⁻¹,km/mol]": [[1360, 192], [1460, 191], [1573, 1163], [3040, 188], [3119, 383]], "atoms_Å": "Co 0.000 0.000 0.000; C 3.150 0.797 -1.582; C 2.344 2.000 -1.123; C 3.024 2.693 0.052; N 1.020 1.557 -0.775; C -0.063 2.317 -0.751; C -0.120 3.748 -1.189; N -1.107 1.657 -0.277; C -2.446 2.180 -0.215; C -3.132 1.634 1.027; C -3.232 1.816 -1.471; H 3.211 0.060 -0.777; H 4.165 1.086 -1.862; H 2.673 0.318 -2.439; H 2.300 2.710 -1.962; H 4.037 3.013 -0.207; H 2.459 3.571 0.372; H 3.085 2.007 0.900; H -0.324 4.392 -0.331; H 0.814 4.069 -1.644; H -0.928 3.897 -1.906; H -2.421 3.275 -0.132; H -4.157 1.999 1.107; H -3.157 0.542 0.986; H -2.586 1.921 1.927; H -3.278 0.729 -1.573; H -4.253 2.203 -1.429; H -2.750 2.214 -2.366; C 0.171 -0.155 3.671; C 0.749 -1.334 2.905; C 2.272 -1.341 2.992; N 0.313 -1.261 1.536; C 0.045 -2.309 0.775; C 0.059 -3.720 1.277; N -0.241 -1.947 -0.466; C -0.688 -2.828 -1.511; C -2.182 -3.114 -1.395; C -0.363 -2.192 -2.852; H 0.488 -0.167 4.716; H 0.509 0.781 3.220; H -0.919 -0.169 3.635; H 0.376 -2.256 3.372; H 2.693 -2.191 2.451; H 2.670 -0.429 2.539; H 2.613 -1.389 4.029; H -0.741 -3.864 2.006; H -0.079 -4.438 0.472; H 1.001 -3.938 1.782; H -0.151 -3.786 -1.459; H -2.525 -3.768 -2.200; H -2.742 -2.177 -1.449; H -2.418 -3.590 -0.442; H -0.873 -1.230 -2.942; H 0.710 -2.012 -2.942; H -0.682 -2.829 -3.679"}}, {"species": "H2", "name": "hydrogen", "formula": "H2", "smiles": "[H][H]", "spin": "singlet"}, {"species": "CoH(iPr-amd)", "name": "(N,N'-diisopropylacetamidinato)hydridocobalt", "formula": "C8H18CoN2", "spin": "quartet", "⟨S²⟩_in_ωB97M-V": 3.76, "spins_tried": ["doublet", "quartet"], "electronic_energies_of_other_low_spins_over_this_one_kJ_per_mol": {"broken-symmetry doublet (a mixture of spins, with ⟨S²⟩ = 1.13 in ωB97M-V)": {"ωB97M-V": 69.2, "PBE0-D3(BJ)": 71.8, "r²SCAN-D4": 45.1, "ωB97M(2)": 44.8}}, "starts_relaxed": {"by the learned potential": 66, "by DFT, until clearly higher": 4}, "in_PBE0-D3(BJ)": {"bonds_to_the_centre": [{"ligand": "H", "count": 1, "distances_Å": {"Co–H": 1.585}, "bond_order": 0.67, "relaxed_force_constant_N_per_m": 178, "ligand's_intrinsic_charge_e": -0.49}, {"ligand": "iPr-amd", "count": 1, "binds": "by 2 of its 2 possible donor atoms", "distances_Å": {"Co–N": [1.993, 2.013]}, "sum_of_those_bonds'_orders": 0.69, "ligand's_intrinsic_charge_e": -0.58}], "angles_degrees": {"H–Co–N": [132, 157], "N–Co–N": [66]}, "centre's_charge_e": {"intrinsic": 1.06, "Bader": 1.03}, "centre's_intrinsic_spin_population": 2.81, "dipole_moment_D": 4.01, "highest_filled_level_eV": -5.98, "orbital_gap_eV": 4.3, "zero_point_energy_kJ_per_mol": 654.1, "entropy_at_298_K_J_per_mol_K": 524, "strongest_harmonic_infrared_bands_[cm⁻¹,km/mol]": [[1363, 119], [1537, 267], [1571, 416], [1764, 396], [3122, 122]], "atoms_Å": "Co 0.000 0.000 0.000; H -1.063 1.164 -0.157; C -1.474 -3.467 -1.566; C -1.126 -3.084 -0.132; C -2.368 -2.663 0.634; N -0.172 -2.004 -0.097; C 1.134 -2.127 -0.245; C 1.866 -3.425 -0.395; N 1.739 -0.943 -0.245; C 3.170 -0.767 -0.280; C 3.497 0.502 -1.049; C 3.754 -0.714 1.127; H -0.587 -3.787 -2.116; H -2.204 -4.280 -1.590; H -1.900 -2.606 -2.087; H -0.709 -3.969 0.369; H -2.121 -2.426 1.670; H -2.807 -1.772 0.179; H -3.117 -3.457 0.630; H 2.306 -3.487 -1.392; H 2.681 -3.492 0.326; H 1.205 -4.277 -0.259; H 3.632 -1.609 -0.811; H 3.044 1.367 -0.558; H 4.575 0.665 -1.097; H 3.107 0.450 -2.067; H 4.839 -0.590 1.101; H 3.325 0.127 1.677; H 3.527 -1.626 1.684"}}, {"species": "HiPr-amd", "name": "N,N'-diisopropylacetamidine", "formula": "C8H18N2", "smiles": "CC(=NC(C)C)NC(C)C", "spin": "singlet"}], "run_times": ["search over shapes, conformers and spins, with the learned potential OrbMol-v2, 4 runs (2 to 55 atoms): 10 to 1,505 s each on 4 vCPUs (AMD EPYC).", "PBE0-D3(BJ) relaxations and vibrations, in the DFT code (55 atoms): 5,958 s on 32 vCPUs (AMD EPYC).", "single points in four functionals, with PBE0's charges and bond orders, in the DFT code, 3 runs (55 to 57 atoms): 926 to 1,360 s each on 32 vCPUs (AMD EPYC).", "PBE0-D3(BJ) relaxations and vibrations, in the DFT code (2 atoms): 3 s on 4 vCPUs (AMD EPYC).", "single points in four functionals, with PBE0's charges and bond orders, in the DFT code (2 atoms): 10 s on 4 vCPUs (AMD EPYC).", "PBE0-D3(BJ) relaxations and vibrations, in the DFT code, 2 runs (28 to 29 atoms): 95 to 2,775 s each on 16 vCPUs (AMD EPYC).", "single points in four functionals, with PBE0's charges and bond orders, in the DFT code, 3 runs (28 to 29 atoms): 60 to 869 s each on 16 vCPUs (AMD EPYC).", "search for the saddle point, with the learned potential OrbMol-v2 (57 atoms): 3,454 s on 4 vCPUs (AMD EPYC).", "PBE0-D3(BJ) saddle search and vibrations, in the DFT code (57 atoms): 1,476 s on 32 vCPUs (AMD EPYC)."]}